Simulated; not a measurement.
{"formula": "CrP4O12", "space_group": "C2/c", "property": "effective masses", "method": {"name": "r²SCAN+U without spin–orbit coupling or phonons, as the bare bands' conductivity masses, averaged over each edge's carriers at 300 K", "program": "The DFT code and BoltzTraP2 26.3.1"}, "notes": ["A carrier's mass is the harmonic mean over directions.", "The distance to the next band is the least at one k-point, among the states within 0.1 eV of the edge.", "A density-of-states mass is that of one band with both spins which would hold as many carriers.", "The moments are held in their order, which a real crystal may have lost at 300 K. Another order, even of nearly the same energy, can halve or double a heavy mass.", "Values are capped at 50 mₑ. A heavier mass is only rough, and the interpolation's noise can make it far too light.", "These masses can depend strongly on the U, and with the same U two codes differed by a quarter in one of our tests. Real carriers in such a crystal may hop as small polarons, which are left out.", "Coordinates of k are in the reciprocal axes of the conventional cell.", "The remaining notes are on the crystal's structure and ground state.", "r²SCAN+U can choose the wrong magnetic order, or give one to a crystal that really has none."], "caution": "Some of these results are doubtful; see the notes after them.", "structure": {"cell": {"a": 9.275, "b": 13.602, "c": 7.417, "beta": 112.25}, "sites": [["Cr", "4e", 0, 0.1335, 0.25], ["P", "8f", 0.0565, 0.3349, 0.0975], ["P", "8f", 0.1364, 0.078, 0.6966], ["O", "4e", 0, 0.3909, 0.25], ["O", "4e", 0, 0.8753, 0.25], ["O", "8f", 0.059, 0.3435, 0.6005], ["O", "8f", 0.1208, 0.0316, 0.1856], ["O", "8f", 0.1122, 0.2326, 0.1805], ["O", "8f", 0.1438, 0.1269, 0.5188], ["O", "8f", 0.2131, 0.3939, 0.123]], "relaxed_in": "r²SCAN+U (U = 1 eV on Cr)", "starting_structure": "a calculated one from the Alexandria database"}, "values": {"electron_mass_mₑ": 15, "electron_masses_by_direction_mₑ": {"at 5° from c": 6.7, "along b": 34, "at 5° from the normal to the bc plane": "over 50"}, "electron_density_of_states_mass_mₑ": 8.8, "effective_density_of_conduction_states_at_300_K_per_cm3": 6.5e+20, "conduction_bottom_at": "near k = (0.49, 0, −0.24)", "distance_to_the_next_conduction_band_of_its_spin_eV": 0.0, "distance_to_the_conduction_bottom_of_the_other_spin_eV": 2.91, "hole_mass_mₑ": 3.6, "hole_masses_by_direction_mₑ": {"along c": 1.4, "along b": 17, "normal to the bc plane": 24}, "hole_density_of_states_mass_mₑ": 3.3, "effective_density_of_valence_states_at_300_K_per_cm3": 1.5e+20, "valence_top_at": "Γ", "distance_to_the_next_valence_band_of_its_spin_eV": 0.02, "distance_to_the_valence_top_of_the_other_spin_eV": 0.26}, "ground_state": {"method": "r²SCAN+U", "program": "dft", "energy_above_hull_meV_per_atom": 74, "magnetic_order": "ferromagnetic"}, "notes_on_the_results": {"notes": ["Electrons, whose edge lies at a point near k = (0.49, 0, −0.24): 6.65 mₑ at 5° from c, 34.5 along b and 63 at 5° from the normal to the bc plane, with a harmonic mean of 15.4. Their density-of-states mass, that of one band with both spins which would hold as many carriers as all their valleys do, is 8.79 mₑ. At the edge's own wavevector, the next band of its spin lies 0.14 eV higher. Among the states within 0.1 eV of the edge, that vertical distance falls to zero. The other spin's edge lies about 2.91 eV higher.", "HSE06 puts the conduction bottom at Γ, so the electrons' masses may differ from these.", "The gap of these bands, 0.18 eV, is well under HSE06's, 0.74, but HSE06 can overstate the gaps of such compounds, so either may be the nearer.", "The real crystal may be a metal, without these band edges.", "The remaining notes are on the crystal's structure and ground state.", "In our tests on oxides of tetravalent or pentavalent Cr, so narrow a gap in r²SCAN with a U was typically a quarter of HSE06's. So it may be several times too narrow, though the only one that we could set against measurement was too wide."], "on_the_method": {"known_error": "We have no test on magnets or on bands as narrow as its electrons' and holes', whose masses depend strongly on the functional and the U, and whose real carriers often hop as small polarons."}}, "run_times": {"this_property": ["r²SCAN+U single point with band energies, 6 runs (34 atoms, 128 k-points, spin-polarised): from 35 s (bands at 1 k-point) to 2.8 min (bands at 320 k-points) on 16 vCPUs (AMD EPYC), summing to 9.0 min.", "BoltzTraP2, band interpolation and Boltzmann transport (34 atoms, 9 bands, 448 irreducible k-points): 6 s on 4 vCPUs (AMD EPYC).", "Together these used 2.4 vCPU-hours."]}}